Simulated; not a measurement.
{"formula": "KNaSe", "space_group": "Pnma", "property": "infrared spectrum", "method": {"name": "r²SCAN+rVV10, from the harmonic vibrations at Γ and the Born charges, with the response to a field in r²SCAN", "program": "dft", "known_error": "In our tests of r²SCAN on 200 measured infrared and Raman lines of 41 crystals, half of the frequencies were within 1.6% and nine in ten within 7%, soft ones worst, but no intensity was compared with a measurement."}, "notes": ["By symmetry, the optical modes are 6Ag + 3B1g + 6B2g + 3B3g, seen in Raman spectra alone; 5B1u + 2B2u + 5B3u, seen in infrared spectra alone; and 3Au, seen in neither.", "Only a few kinds of bond are examined in naming a mode's motion, so it may also stretch others.", "The lines are at their harmonic, transverse frequencies. Stability away from Γ wasn't calculated. Intensities are areas, averaged over directions and for a mole of the formula as it's written. A relative one has the largest as 100, and is null where symmetry forbids the line. Brackets give the direction of the field that is absorbed. Only the main shares of the kinetic energy are given.", "The remaining notes are on the crystal's structure and ground state.", "The gap in r²SCAN+rVV10 is typically 20 to 30% too narrow, by our tests."], "caution": "Some of these results are doubtful; see the notes after them.", "structure": {"cell": {"a": 8.005, "b": 4.789, "c": 8.571}, "sites": [["K", "4c", 0.0108, 0.25, 0.1867], ["Na", "4c", 0.1471, 0.25, 0.5758], ["Se", "4c", 0.2801, 0.25, 0.8958]], "relaxed_in": "r²SCAN+rVV10", "starting_structure": "a measured one from the Crystallography Open Database"}, "values": {"infrared_active_lines": 12, "strongest_line_cm-1": 180, "its_intensity_km_per_mol": 61.0, "total_intensity_km_per_mol": 352, "highest_polar_longitudinal_frequency_cm-1": 218, "lines": [{"frequency_cm-1": 62, "symmetry": "Ag", "relative_intensity": null, "raman_active": true, "kinetic_energy": "Se 71%, K 21%"}, {"frequency_cm-1": 77, "symmetry": "Au", "relative_intensity": null, "raman_active": false, "kinetic_energy": "Se 81%, Na 17%"}, {"frequency_cm-1": 83, "symmetry": "B3g", "relative_intensity": null, "raman_active": true, "kinetic_energy": "Se 84%"}, {"frequency_cm-1": 84, "symmetry": "B1u (∥ c)", "relative_intensity": 2, "raman_active": false, "kinetic_energy": "Se 69%, Na 18%"}, {"frequency_cm-1": 87, "symmetry": "B3u (∥ a)", "relative_intensity": 0, "raman_active": false, "kinetic_energy": "K 82%"}, {"frequency_cm-1": 90, "symmetry": "B1g", "relative_intensity": null, "raman_active": true, "kinetic_energy": "Se 79%, K 18%"}, {"frequency_cm-1": 92, "symmetry": "Ag", "relative_intensity": null, "raman_active": true, "kinetic_energy": "K 59%, Se 40%"}, {"frequency_cm-1": 99, "symmetry": "Au", "relative_intensity": null, "raman_active": false, "kinetic_energy": "K 97%"}, {"frequency_cm-1": 103, "symmetry": "B2g", "relative_intensity": null, "raman_active": true, "kinetic_energy": "K 51%, Se 42%"}, {"frequency_cm-1": 104, "symmetry": "B1g", "relative_intensity": null, "raman_active": true, "kinetic_energy": "K 72%, Na 17%"}, {"frequency_cm-1": 110, "symmetry": "B3g", "relative_intensity": null, "raman_active": true, "kinetic_energy": "K 95%"}, {"frequency_cm-1": 110, "symmetry": "Ag", "relative_intensity": null, "raman_active": true, "kinetic_energy": "Se 50%, K 41%"}, {"frequency_cm-1": 110, "symmetry": "B1u (∥ c)", "relative_intensity": 84, "raman_active": false, "kinetic_energy": "K 66%, Se 27%"}, {"frequency_cm-1": 113, "symmetry": "Ag", "relative_intensity": null, "raman_active": true, "kinetic_energy": "K 57%, Na 23%, Se 20%"}, {"frequency_cm-1": 115, "symmetry": "B3u (∥ a)", "relative_intensity": 41, "raman_active": false, "kinetic_energy": "K 50%, Se 45%"}, {"frequency_cm-1": 116, "symmetry": "B2g", "relative_intensity": null, "raman_active": true, "kinetic_energy": "K 50%, Se 45%"}, {"frequency_cm-1": 120, "symmetry": "B2u (∥ b)", "relative_intensity": 93, "raman_active": false, "kinetic_energy": "K 70%, Se 28%"}, {"frequency_cm-1": 121, "symmetry": "B2g", "relative_intensity": null, "raman_active": true, "kinetic_energy": "Se 61%, K 31%"}, {"frequency_cm-1": 126, "symmetry": "B3u (∥ a)", "relative_intensity": 63, "raman_active": false, "kinetic_energy": "Se 63%, K 30%"}, {"frequency_cm-1": 133, "symmetry": "B1u (∥ c)", "relative_intensity": 31, "raman_active": false, "kinetic_energy": "K 50%, Se 34%, Na 16%"}, {"frequency_cm-1": 138, "symmetry": "B2g", "relative_intensity": null, "raman_active": true, "kinetic_energy": "K 48%, Se 48%"}, {"frequency_cm-1": 156, "symmetry": "B3u (∥ a)", "relative_intensity": 79, "raman_active": false, "kinetic_energy": "Na 82%", "motion": "stretches Na–Se"}, {"frequency_cm-1": 162, "symmetry": "B2g", "relative_intensity": null, "raman_active": true, "kinetic_energy": "Na 97%", "motion": "stretches Na–Se"}, {"frequency_cm-1": 174, "symmetry": "Ag", "relative_intensity": null, "raman_active": true, "kinetic_energy": "Na 74%, K 21%", "motion": "stretches Na–Se"}, {"frequency_cm-1": 176, "symmetry": "B1u (∥ c)", "relative_intensity": 31, "raman_active": false, "kinetic_energy": "Na 63%, K 32%", "motion": "stretches Na–Se"}, {"frequency_cm-1": 176, "symmetry": "Au", "relative_intensity": null, "raman_active": false, "kinetic_energy": "Na 83%, Se 16%", "motion": "stretches Na–Se"}, {"frequency_cm-1": 180, "symmetry": "B2u (∥ b)", "relative_intensity": 100, "raman_active": false, "kinetic_energy": "Na 83%, Se 16%", "motion": "stretches Na–Se"}, {"frequency_cm-1": 180, "symmetry": "Ag", "relative_intensity": null, "raman_active": true, "kinetic_energy": "Na 85%", "motion": "stretches Na–Se"}, {"frequency_cm-1": 188, "symmetry": "B3g", "relative_intensity": null, "raman_active": true, "kinetic_energy": "Na 88%", "motion": "stretches Na–Se"}, {"frequency_cm-1": 191, "symmetry": "B1g", "relative_intensity": null, "raman_active": true, "kinetic_energy": "Na 81%", "motion": "stretches Na–Se"}, {"frequency_cm-1": 192, "symmetry": "B1u (∥ c)", "relative_intensity": 46, "raman_active": false, "kinetic_energy": "Na 80%", "motion": "stretches Na–Se"}, {"frequency_cm-1": 197, "symmetry": "B3u (∥ a)", "relative_intensity": 6, "raman_active": false, "kinetic_energy": "Na 85%", "motion": "stretches Na–Se"}, {"frequency_cm-1": 197, "symmetry": "B2g", "relative_intensity": null, "raman_active": true, "kinetic_energy": "Na 78%, K 19%", "motion": "stretches Na–Se"}]}, "ground_state": {"method": "r²SCAN+rVV10", "program": "dft", "energy_above_hull_meV_per_atom": 0, "magnetic_order": "none"}, "notes_on_the_results": {"notes": ["The second strongest line, at 120 cm⁻¹, is 93% as strong as the strongest, so a small error could make them change places.", "The Born charges, as means over directions and each element's atoms, are 1.06 for K, 0.96 for Na and −2.02 for Se."]}, "run_times": {"this_property": ["r²SCAN+rVV10 finite-difference Γ-point phonons with their ground state (12 atoms, 54 k-points): 81 s on 16 vCPUs (Intel Xeon).", "r²SCAN DFPT permittivity and Born charges with their ground state (12 atoms, 54 k-points, further k-points of its own for the field's response): 22 s on 16 vCPUs (AMD EPYC).", "Together these used 27 vCPU-minutes."]}}